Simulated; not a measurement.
{"formula": "PdCuAs6", "space_group": "C2/m", "property": "relaxed structure and formation energy", "method": {"name": "r²SCAN", "program": "dft", "known_error": "On compounds other than oxides and halides in our tests, it missed measured formation enthalpies by 0.06 eV per atom and volumes by 1.6% on average. Its competing phases and elements may have used any of our builds. Put on one zero, their energies agreed within 0.13 meV per atom in nine of ten, but about one magnetic run in fifty ended in another state."}, "notes": ["A learned potential took the relaxation's first steps, and DFT finished it. No distortion of lower symmetry was looked for, except any that an order of spins or orbitals brings, so the crystal may be unstable against one.", "The hull is built from a list of measured and predicted phases of these elements, in the same method. Most of those were relaxed by a learned potential and then loosely by DFT, which in a few left the potential's cell as it was.", "In our tests the cohesive energies of 22 transition metals missed by 0.4 eV per atom on average, and a compound carries its elements' errors in proportion.", "The states at the Fermi level are averaged over about 0.1 eV.", "A label such as As1 counts that element's sites, in the structure's order.", "The formation energy is relative to fcc Pd (ferromagnetic in r²SCAN, unlike the real metal; the moments lower that metal by about 10 meV per Pd atom), fcc Cu and black As (not its usual form).", "Our list of phases has no other structure of this formula, so none was compared."], "values": {"formation_energy_eV_per_atom": -0.087, "energy_above_hull_meV_per_atom": 49, "cohesive_energy_eV_per_atom": 3.24, "band_gap_eV": 0.0, "states_at_fermi_level_per_eV_per_atom": 0.45, "unenhanced_sommerfeld_coefficient_mJ_per_K2_per_mol_of_atoms": 1.07, "density_g_per_cm3": 6.39, "volume_Å3_per_atom": 20.14, "magnetic_order": "none", "dimensions_of_bonding": 3, "is_polar": false, "nearest_neighbours_Å": {"As–As": 2.47, "Cu–As": 2.5, "Pd–As": 2.53}, "neighbours": {"Pd": "6 As (2 at 2.53 and 4 at 2.54 Å) [PdAs₆ octahedron, angles 82 to 98°]", "Cu": "6 As (2 at 2.50 and 4 at 2.51 Å) [CuAs₆ octahedron, angles 82 to 98°]", "As1": "2 As at 2.47 and 2.49 Å and 2 Pd at 2.54 Å", "As2": "2 As at 2.47 and 2.49 Å and 2 Cu at 2.51 Å", "As3": "2 As at 2.47 and 2.49 Å, 1 Cu at 2.51 Å and 1 Pd at 2.54 Å", "As4": "2 As at 2.48 and 2.50 Å, 1 Cu at 2.50 Å and 1 Pd at 2.53 Å"}, "lowest_mixture_of_other_formulas": [{"formula": "CuAs10", "space_group": "P-1", "share_of_atoms": 0.55, "formation_energy_eV_per_atom": -0.011, "structure_is_by_analogy": true}, {"formula": "PdAs2", "space_group": "Pa-3", "share_of_atoms": 0.375, "formation_energy_eV_per_atom": -0.345, "structure_is_from": "the Materials Project"}, {"formula": "Cu", "share_of_atoms": 0.075}], "energy_above_that_mixture_meV_per_atom": 49}, "structure": {"cell": {"a": 12.197, "b": 8.648, "c": 8.622, "beta": 134.88}, "sites": [["Pd", "4e", 0.25, 0.25, 0], ["Cu", "4f", 0.25, 0.25, 0.5], ["As", "4i", 0.1411, 0, 0.7831], ["As", "4i", 0.1449, 0, 0.4983], ["As", "8j", 0.0021, 0.3558, 0.1453], ["As", "8j", 0.1446, 0.3564, 0.6432]], "relaxed_in": "r²SCAN", "before_relaxation": {"source": "a calculated one from the Alexandria database", "space_group": "C2/m", "cell": {"a": 12.296, "b": 8.721, "c": 8.704, "beta": 134.8}, "sites": [["Pd", "4e", 0.25, 0.25, 0], ["Cu", "4f", 0.25, 0.25, 0.5], ["As", "4i", 0.142, 0, 0.7847], ["As", "4i", 0.1465, 0, 0.5002], ["As", "8j", 0.0024, 0.3558, 0.1467], ["As", "8j", 0.1445, 0.3553, 0.643]]}}, "notes_on_the_results": {"notes": ["Through its 6 As, Pd shares corners with 2 Pd (Pd–As–Pd 117°) and 4 Cu. Through its 6 As, Cu shares corners with 4 Pd and 2 Cu (Cu–As–Cu 119°).", "The relaxed crystal is itself among the listed phases, one from Alexandria.", "No lower state came from starting with parallel or opposed spins."]}, "run_times": {"relaxation_and_ground_state": ["The learned potential PET-MAD, first guess at the structure, which DFT may not use (16 atoms): 13 s on 4 vCPUs (AMD EPYC).", "r²SCAN single point, 3 runs (16 atoms): from 15 s (96 k-points, light settings) to 30 s (3×3×3 k-mesh, spin-polarised) on 4 vCPUs, summing to 62 s.", "r²SCAN single point, 8 runs: from 9 s (16 atoms, 105 k-points, spin-polarised, light settings) to 57 s (32 atoms, 48 k-points, spin-polarised, light settings) on 16 vCPUs, summing to 3.4 min.", "r²SCAN relaxation (16 atoms, 108 k-points, 5 steps): 29 s on 16 vCPUs (Intel Xeon).", "r²SCAN single point with band energies (16 atoms, 180 k-points, bands at 244 k-points): 37 s on 16 vCPUs (Intel Xeon).", "Together these used 76 vCPU-minutes."]}}